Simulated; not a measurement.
{"formula": "Rb2NbI5Cl", "space_group": "I4mm", "property": "altermagnetism and spin splitting", "method": {"name": "r²SCAN+rVV10", "program": "dft", "known_error": "Its classing of a given order agreed with a second analysis for all 137 antiferromagnets in our tests, so it is as sure as the calculated order and structure."}, "notes": ["In the calculated order, spins are opposed in half of the Nb–Nb pairs at 7.75 Å and in all at 8.39 Å. The real crystal's pattern can be another.", "The values leave out spin–orbit coupling.", "The remaining notes are on the crystal's structure and ground state.", "Without a U, the gap in r²SCAN+rVV10 of a compound with moments on an open d shell can be several times too narrow.", "r²SCAN+rVV10 can choose the wrong magnetic order, or give one to a crystal that really has none."], "structure": {"cell": {"a": 8.385, "c": 9.982}, "sites": [["Rb", "4b", 0, 0.5, 0], ["Nb", "2a", 0, 0, 0.2447], ["I", "2a", 0, 0, 0.5187], ["I", "8c", 0.2397, 0.2397, 0.2501], ["Cl", "2a", 0, 0, 0.0092]], "relaxed_in": "r²SCAN+rVV10", "starting_structure": "a calculated one from the Alexandria database"}, "values": {"is_altermagnet": false, "largest_spin_moment_within_a_sphere_μB": 0.61}, "ground_state": {"method": "r²SCAN+rVV10", "program": "dft", "energy_above_hull_meV_per_atom": 7, "magnetic_order": "antiferromagnetic"}, "notes_on_the_results": {"notes": ["It isn't an altermagnet, since a translation takes one spin's atoms to the other's, which makes the two spins' bands the same at every k-point. None of the orders that were searched is one."]}}